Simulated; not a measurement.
{"formula": "Sr2ZnReO6", "space_group": "I4/m", "property": "electric field gradients and quadrupole couplings", "method": {"name": "r²SCAN", "program": "dft", "known_error": "In our tests on 74 crystals, none a known magnet or with a U, 83 quadrupole couplings lay typically 10% from the measured ones, but small ones can be far off, and in four salts with nearly degenerate d orbitals Fe's Mössbauer splittings were mostly 1.6 to 3 times too large."}, "notes": ["The gradients are for atoms at rest. Vzz is the tensor's principal value of largest size. A coupling is the size of eQVzz/h, for the isotope's tabulated quadrupole moment Q (Stone, IAEA, INDC(NDS)-0833, 2021). A site's number counts its element's sites in the structure's order. The gradients are calculated with harder PAW data than usual, which can change the gradients at elements other than Re by about a tenth.", "Spin–orbit coupling is left out, which can move the gradients at and beside Re. In our tests it moved some heavy elements' by next to nothing, and Bi's in Bi₂Se₃ by over half.", "The remaining notes are on the crystal's structure and ground state.", "Without a U, r²SCAN can turn an insulating oxide or halide with moments into a metal.", "The magnetic orders were compared without spin–orbit coupling, which is strong on Re, and can change which is lowest.", "r²SCAN can give a metal moments that are too large, or that the real one lacks, and can choose the wrong order."], "caution": "Some of these results are doubtful; see the notes after them.", "structure": {"cell": {"a": 5.538, "c": 8.071}, "sites": [["Sr", "4d", 0, 0.5, 0.25], ["Zn", "2a", 0, 0, 0], ["Re", "2b", 0, 0, 0.5], ["O", "4e", 0, 0, 0.2596], ["O", "8h", 0.219, 0.3023, 0]], "relaxed_in": "r²SCAN", "starting_structure": "a measured one from the Crystallography Open Database"}, "values": {"sites": {"Sr": {"Vzz_1e21_V_per_m2": -3.31, "asymmetry": 0.48, "isotope": "87Sr", "quadrupole_coupling_size_MHz": 24.4, "highest_NQR_line_MHz": 3.99}, "Zn": {"Vzz_1e21_V_per_m2": -0.84, "asymmetry": 0.55, "isotope": "67Zn", "quadrupole_coupling_size_MHz": 2.47, "highest_NQR_line_MHz": 0.703}, "Re": {"Vzz_1e21_V_per_m2": 16.2, "asymmetry": 0.53, "Vzz_axis": "at right angles to c", "isotope": "187Re", "quadrupole_coupling_size_MHz": 758, "highest_NQR_line_MHz": 217}, "O1": {"Vzz_1e21_V_per_m2": 4.73, "asymmetry": 0.61, "isotope": "17O", "quadrupole_coupling_size_MHz": 2.93, "highest_NQR_line_MHz": 0.826}, "O2": {"Vzz_1e21_V_per_m2": 4.35, "asymmetry": 0.48, "isotope": "17O", "quadrupole_coupling_size_MHz": 2.69, "highest_NQR_line_MHz": 0.775}}}, "ground_state": {"method": "r²SCAN", "program": "dft", "energy_above_hull_meV_per_atom": 19, "magnetic_order": "ferromagnetic"}, "notes_on_the_results": {"notes": ["By Löwdin's projections, Re's d orbitals hold 4.65 electrons, and dxy + dx²−y² − (dxz + dyz)/2 − dz² is +0.32, with z along the axis of Vzz. These counts move charge from anions to cations, so they compare only between sites with like neighbours, and to about 0.03 electron. A positive imbalance makes Vzz more positive, but uneven p orbitals, which aren't counted, often outweigh it.", "At Sr, Zn, O1 and O2, a coarser mesh of k-points may change the gradient by up to a quarter, or by 0.04 × 10²¹ V/m² where it is small.", "The gradients are those of the magnetic state, whose order, uneven filling of the orbitals or slight distortion can give a site a gradient or an asymmetry that the structure's symmetry forbids. Where it makes a site's atoms differ, the largest is given. Vzz runs from +3.23 to +4.35 at O2. An NQR line leaves out the hyperfine field of that order, which would split it.", "The remaining notes are on the crystal's structure and ground state.", "A distortion to a lower symmetry strains the crystal by up to 0.4% and shifts atoms by up to 0.01 Å, which is averaged out in the structure that is given."]}, "run_times": {"this_property": ["r²SCAN single point with electric field gradients, 2 runs (10 atoms, spin-polarised, 800 eV cutoff): 2.5 min (1,536 k-points) and 4.8 min (15×15×15 k-mesh) on 16 vCPUs (AMD EPYC).", "r²SCAN single point (10 atoms, 9×9×9 k-mesh, spin-polarised): 38 s on 16 vCPUs (AMD EPYC).", "Together these used 2.1 vCPU-hours."]}}